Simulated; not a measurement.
{"formula": "Pa2MgSb2N2", "space_group": "C2/m", "property": "spin–orbit splittings at the band edges", "method": {"name": "r²SCAN with spin–orbit coupling", "program": "dft", "known_error": "In our tests on 11 semiconductors with no atom heavier than tellurium, r²SCAN's split-off energies were typically 5% under the measured ones (in Carrier and Wei, arXiv:cond-mat/0403409), while its gaps are usually too narrow, and its spin splittings have had only one test against measurement (Sakano et al., arXiv:1205.3005)."}, "notes": ["The bands, and so the gap, were made self-consistent with spin–orbit coupling, with no atom moved.", "The crystal has an inversion, which with time reversal keeps every level twofold, so no band's spins are split.", "The remaining notes are on the crystal's structure and ground state.", "Few compounds of Pa have been made, so a missing competing phase is likelier than usual.", "The ground state's two gaps alone don't show whether spin–orbit coupling has inverted the bands."], "caution": "Some of these results are doubtful; see the notes after them.", "values": {"r²SCAN_gap_without_the_coupling_eV": 0.22, "r²SCAN_gap_with_the_coupling_eV": 0.14, "valence_top_at": "Γ", "conduction_bottom_at": "Γ", "valence_spin_splitting_meV": 0, "valence_spin_splitting_coefficient_α_eV_Å": 0, "conduction_spin_splitting_meV": 0, "conduction_spin_splitting_coefficient_α_eV_Å": 0}, "structure": {"cell": {"a": 11.583, "b": 3.939, "c": 7.416, "beta": 122.72}, "sites": [["Pa", "4i", 0.1946, 0, 0.7683], ["Mg", "2a", 0, 0, 0], ["Sb", "4i", 0.4305, 0, 0.6561], ["N", "4i", 0.2074, 0, 0.08]], "relaxed_in": "r²SCAN", "starting_structure": "a calculated one from the Alexandria database"}, "ground_state": {"method": "r²SCAN", "program": "dft", "energy_above_hull_meV_per_atom": 39, "magnetic_order": "none"}, "notes_on_the_results": {"notes": ["In so narrow a gap the coupling may have inverted the bands, which this calculation doesn't check.", "Without the coupling, neither edge is a threefold level that lies clear of the other bands, so no split-off energy is given.", "The remaining notes are on the crystal's structure and ground state.", "In r²SCAN, a gap as narrow as this crystal's is often half the real one, or less."]}, "run_times": {"this_property": ["r²SCAN+SOC single point with band energies (7 atoms, 108 k-points, with a search for the band edges over many further k-points): 10 s on 16 vCPUs (Intel Xeon)."]}}